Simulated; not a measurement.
{"formula": "C13H24N2O", "space_group": "P2/c", "property": "effective masses", "method": {"name": "r²SCAN+rVV10 without spin–orbit coupling or phonons, as the bare bands' conductivity masses, averaged over each edge's carriers at 300 K", "program": "The DFT code and BoltzTraP2 26.3.1"}, "notes": ["A carrier's mass is the harmonic mean over directions.", "The distance to the next band is the least at one k-point, among the states within 0.1 eV of the edge.", "Coordinates of k are in the reciprocal axes of the conventional cell.", "The remaining notes are on the crystal's structure and ground state.", "In a crystal of molecules, the gap in r²SCAN+rVV10 was typically 35 to 45% narrower than by G₀W₀ in our tests."], "structure": {"cell": {"a": 11.382, "b": 4.591, "c": 11.575, "beta": 97}, "sites": [["C", "2e", 0, 0.184, 0.25], ["C", "4g", 0.1443, 0.2895, 0.0101], ["C", "4g", 0.1727, 0.2206, 0.1398], ["C", "4g", 0.2388, 0.1697, 0.9402], ["C", "4g", 0.2966, 0.3287, 0.1866], ["C", "4g", 0.3616, 0.2808, 0.987], ["C", "4g", 0.3909, 0.2102, 0.1161], ["H", "4g", 0.0574, 0.2018, 0.9772], ["H", "4g", 0.0741, 0.4366, 0.7062], ["H", "4g", 0.1383, 0.527, -0.0007], ["H", "4g", 0.1696, -0.0159, 0.1515], ["H", "4g", 0.2165, 0.2262, 0.8486], ["H", "4g", 0.238, 0.0691, 0.4447], ["H", "4g", 0.2968, 0.4322, 0.6829], ["H", "4g", 0.3158, 0.2687, 0.2784], ["H", "4g", 0.3649, 0.518, 0.9754], ["H", "4g", 0.3967, -0.0271, 0.1273], ["H", "4g", 0.4285, 0.1883, 0.9372], ["H", "4g", 0.4778, 0.2977, 0.1496], ["O", "2e", 0, 0.9124, 0.25], ["N", "4g", 0.0852, 0.3434, 0.2068]], "relaxed_in": "r²SCAN+rVV10", "starting_structure": "a measured one from the Crystallography Open Database"}, "values": {"electron_mass_mₑ": 3.4, "electron_masses_by_direction_mₑ": {"at 2° from c": 1.7, "along b": 5.1, "at 2° from the normal to the bc plane": 10}, "electron_density_of_states_mass_mₑ": 3.9, "effective_density_of_conduction_states_at_300_K_per_cm3": 1.9e+20, "conduction_bottom_at": "zone-boundary point k = (0.5, 0, 0)", "distance_to_the_next_conduction_band_eV": 0.12, "hole_mass_mₑ": 7.4, "hole_masses_by_direction_mₑ": {"along c": 3.3, "normal to the bc plane": 12, "along b": 47}, "hole_density_of_states_mass_mₑ": 6.9, "effective_density_of_valence_states_at_300_K_per_cm3": 4.5e+20, "valence_top_at": "Γ", "distance_to_the_next_valence_band_eV": 0.0}, "ground_state": {"method": "r²SCAN+rVV10", "program": "dft", "energy_above_hull_meV_per_atom": 58, "magnetic_order": "none"}, "notes_on_the_results": {"notes": ["The remaining notes are on the crystal's structure and ground state.", "Its volume ends 7% smaller than in the measured structure from which it began. The calculation leaves out thermal and zero-point expansion."], "on_the_method": {"known_error": "We have no test on crystals of molecules or on bands as narrow as its electrons' and holes', whose masses depend strongly on the functional, and whose real carriers often hop as small polarons."}}, "run_times": {"this_property": ["r²SCAN+rVV10 single point with band energies, 7 runs (80 atoms, 18 k-points): from 8 s (bands at 1 k-point) to 54 s (bands at 320 k-points) on 16 vCPUs (AMD EPYC), summing to 4.0 min.", "BoltzTraP2, band interpolation and Boltzmann transport (80 atoms, 4 bands, 741 irreducible k-points): 12 s on 4 vCPUs (Intel Xeon).", "Together these used 64 vCPU-minutes."]}}